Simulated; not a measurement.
{"formula": "Mn4Ni15Zn", "space_group": "P4/mmm", "property": "magnetic ground state among collinear orders", "method": {"name": "r²SCAN", "program": "dft", "known_error": "On metals of V to Ni other than oxides and halides in our tests, it told rightly whether a magnet has a net moment or is an antiferromagnet in 82 of 96, made strong magnets' net moments 14% too large on average, and gave moments to 13 of 22 that have no magnetic order. Its competing phases and elements may have used any of our builds. Put on one zero, their energies agreed within 0.13 meV per atom in nine of ten, but about one magnetic run in fifty ended in another state."}, "notes": ["The moments are spins alone, and a site's is that within a sphere whose radius is about 0.4 of its atom's shortest bond.", "A label such as Mn1 counts that element's sites, in the structure's order.", "Moments that are too large can reverse the polarisation's sign, as they do in iron.", "In our tests r²SCAN made most magnetic metals' net moments too large, a few by over half. A weak moment can be several times too large, and even a large one may not be real."], "caution": "Some of these results are doubtful; see the notes after them.", "values": {"magnetic_order": "ferromagnetic", "kind_of_order_is_decided_in_this_method": true, "net_moment_μB_per_formula_unit": 23.38, "magnetisation_T": 1.22, "site_moments_μB": {"Mn1": 3.52, "Mn2": 3.54, "Ni1": 0.48, "Ni2": 0.74, "Ni3": 0.72, "Ni4": 0.76, "Ni5": 0.58, "Ni6": 0.75, "Zn": -0.04}, "spin_polarisation_at_fermi_level_percent": -38, "list_of_orders": [{"order": "parallel spins", "energy_meV_per_magnetic_atom": 0}, {"order": "spins opposed in none of the Mn1–Mn1 pairs at 3.55 Å, none of the Mn2–Mn2 pairs at 3.55 Å, none of the Mn1–Mn2 pairs at 3.56 Å and all of the Mn1–Mn1 pairs at 7.04 Å", "energy_meV_per_magnetic_atom": 4.5}, {"order": "spins opposed in none of the Mn1–Mn1 pairs at 3.55 Å, 1/5 of the Mn2–Mn2 pairs at 3.55 Å, none of the Mn1–Mn2 pairs at 3.56 Å and none of the Mn1–Mn1 pairs at 7.04 Å", "energy_meV_per_magnetic_atom": 19.9}, {"order": "spins opposed in all of the Mn1–Mn1 pairs at 3.55 Å, 4/5 of the Mn2–Mn2 pairs at 3.55 Å, none of the Mn1–Mn2 pairs at 3.56 Å and none of the Mn1–Mn1 pairs at 7.04 Å", "energy_meV_per_magnetic_atom": 84}]}, "structure": {"cell": {"a": 3.545, "c": 17.709}, "sites": [["Mn", "2g", 0, 0, 0.1989], ["Mn", "2g", 0, 0, 0.3998], ["Ni", "1c", 0.5, 0.5, 0], ["Ni", "2e", 0, 0.5, 0.5], ["Ni", "2h", 0.5, 0.5, 0.199], ["Ni", "2h", 0.5, 0.5, 0.3995], ["Ni", "4i", 0, 0.5, 0.0991], ["Ni", "4i", 0, 0.5, 0.2993], ["Zn", "1a", 0, 0, 0]], "relaxed_in": "r²SCAN", "starting_structure": "a calculated one from the Alexandria database"}, "ground_state": {"method": "r²SCAN", "program": "dft", "energy_above_hull_meV_per_atom": 5}, "notes_on_the_results": {"notes": ["By their coarse meshes of k-points, the list's energies can be several meV off.", "The polarisation is averaged over about 0.1 eV, and is negative since it favours the minority spin.", "This is the lowest state found from 26 collinear starts. The list's distances and energies, per magnetic atom, are from rougher runs with fewer k-points, on the structure relaxed from parallel spins. With the full k-points, and relaxed only where that promised a gain, the best other state lies 5.3 meV per magnetic atom higher. The list leaves out further states, from +23 up. The atoms that count as magnetic here are all of the Mn and 93% of the Ni."]}}